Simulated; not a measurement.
{"formula": "PtAs2", "space_group": "Pa-3", "property": "the gap and the moments in HISS, a hybrid with two range separations", "method": {"name": "a middle-range hybrid, starting from the crystal as relaxed in r²SCAN", "program": "dft", "run_in": "HISS", "in_general": "HISS has exact exchange only at middle range (Lucero et al., 2012). Spin–orbit coupling and zero-point motion are left out. Allowing for those, in our tests it usually beat HSE06 in main-group semiconductors above 1.5 eV (tetrahedral ones mostly within 0.3), copper and silver halides, and wide-gap ionic crystals, though there it stays too narrow. Narrower gaps were too wide, and transition-metal oxides' by up to 3 eV. The DFT code gives the levels and the moments, and our own scripts find the band edges among them.", "caveats": ["The authors of HISS fitted its three parameters partly to the band gaps of a small set of solids, and this crystal may have been among them."]}, "notes": ["The DFT code calculated the crystal as relaxed in r²SCAN, with no atom moved, in HISS, which has exact exchange only at middle range, on PBE: at most 36%, where two electrons are 0.8 Å apart, and none where they meet or are far apart."], "values": {"band_gap_by_HISS_in_eV": 0.89, "excess_of_the_least_direct_gap_over_the_band_gap_by_HISS_in_eV": 0.79}, "structure": {"cell": {"a": 6.009}, "sites": [["Pt", "4a", 0, 0, 0], ["As", "8c", 0.384, 0.384, 0.384]], "relaxed_in": "r²SCAN", "starting_structure": "a measured one from the Crystallography Open Database"}, "notes_on_the_results": {"notes": ["Band gap (HISS): 0.89 eV, indirect, from a point near k = (0.37, 0.37, 0) to R. The least direct gap is 1.68 eV, at a point near k = (0.2, 0, 0). r²SCAN's own gap is 0.36 eV, and its least direct gap is 1.12 eV. Here k is in the reciprocal axes of the conventional cell."]}, "run_times": {"this_calculation": ["HISS single point with band energies (12 atoms, 5×5×5 k-mesh, bands at 3 k-points): 1.7 min on 16 vCPUs (AMD EPYC)."]}}